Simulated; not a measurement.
{"formula": "Sc2O3", "space_group": "Ia-3", "property": "relaxed structure and ground state", "method": {"name": "r²SCAN", "program": "VASP 6.6.1", "in_general": "The crystal is relaxed with density functional theory in VASP, a plane-wave PAW code, using r²SCAN, a meta-GGA functional, with spin. DFT starts from a learned potential's guess (PET-MAD or PET-OMat) where that lies near the starting structure, and from the starting structure too where the guess goes far. A few collinear magnetic orders are tried wherever a moment survives, and the relaxation keeps the starting symmetry unless such an order lowers it. All this is at 0 K, for perfectly ordered crystals, without zero-point energy, spin–orbit coupling, a Hubbard U or long-range dispersion forces. VASP gives the energies, forces and stresses, and our own optimiser moves the atoms and the cell, with the stress corrected for the finite cutoff."}, "structure": {"cell": {"a": 9.832}, "sites": [["Sc", "8a", 0, 0, 0], ["Sc", "24d", 0.2859, 0, 0.25], ["O", "48e", 0.0955, 0.1415, 0.6312]], "relaxed_in": "r²SCAN", "starting_structure": "a measured one from the Crystallography Open Database", "before_relaxation": {"space_group": "Ia-3", "cell": {"a": 9.835}, "sites": [["Sc", "8a", 0, 0, 0], ["Sc", "24d", 0.2849, 0, 0.25], ["O", "48e", 0.0954, 0.1412, 0.6313]]}}, "values": {"volume_Å3_per_atom": 11.88, "density_g_per_cm3": 3.86, "formation_energy_eV_per_atom": -3.868, "cohesive_energy_eV_per_atom": 7.16, "band_gap_eV": 4.43, "least_direct_gap_eV": 4.43, "magnetic_order": "none"}, "measured": ["Measured at an unlisted temperature: a = 9.835 Å (Crystal Growth & Design, 2010; COD 4501808). The relaxed volume is 0.1% smaller. In the measured cell, the relaxed fractional coordinates put every atom within 0.01 Å of its measured place."], "notes_on_the_results": {"notes": ["Relaxed Sc₂O₃: space group Ia-3, 40 atoms in the primitive cell, 11.88 Å³ per atom, 3.86 g/cm³", "Neighbours: Sc1 has 6 O at 2.12 Å [ScO₆ octahedron, angles 81 to 99°]. Sc2 has 6 O (2 at 2.08, 2 at 2.12 and 2 at 2.16 Å). O has 4 Sc (1 at 2.08, 2 at 2.12 and 1 at 2.16 Å). The shortest Sc–Sc distance is 3.24 Å.", "Formation energy: −3.868 eV per atom, from hcp Sc (space group P6_3/mmc, ferromagnetic in r²SCAN, unlike the real metal; the moments lower it by about 40 meV per atom) and O₂ molecules.", "Magnetism: no moments survive from a start with parallel spins.", "Band gap (r²SCAN): 4.43 eV, direct, at Γ."]}, "run_times": {"this_calculation": ["The learned potential PET-MAD, first guess at the structure, which DFT may not use (40 atoms): 12 s on 4 vCPUs (AMD EPYC).", "VASP, r²SCAN single point (40 atoms, 3×3×3 k-mesh, spin-polarised, light settings): 16 min on 4 vCPUs (Intel Xeon).", "VASP, r²SCAN single point (40 atoms, 4×4×4 k-mesh): 6.0 min on 16 vCPUs (Intel Xeon).", "The learned potential PET-OMat, finite-difference Hessian to precondition DFT's relaxation (40 atoms): 13 s on 4 vCPUs (AMD EPYC).", "VASP, r²SCAN relaxation (40 atoms, 3×3×3 k-mesh, 2 steps): 8.3 min on 16 vCPUs (AMD EPYC).", "VASP, r²SCAN single point with band energies (40 atoms, 3×3×3 k-mesh, bands at 27 k-points): 17 min on 16 vCPUs (Intel Xeon).", "Together these used 9.4 vCPU-hours."]}}